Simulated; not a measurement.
{"formula": "C12H19NOZn", "space_group": "P-1", "property": "band gap", "method": {"name": "HSE06, without phonons or spin–orbit coupling, but for the values that name the coupling", "program": "dft", "known_error": ""}, "notes": ["HSE06's band edges were sought on its k-mesh, at points where the ground state's bands lie at or near their edges, and where its own levels pointed to a narrower gap. So a place that symmetry doesn't fix is usually taken from those bands, and is only rough.", "Coordinates of k are in the reciprocal axes of the conventional cell."], "structure": {"cell": {"a": 8.887, "b": 8.949, "c": 9.297, "alpha": 96.12, "beta": 114.89, "gamma": 114.07}, "sites": [["N", "2i", 0.1796, 0.4323, 0.2183], ["H", "2i", 0.0086, 0.2752, 0.7471], ["H", "2i", 0.0647, 0.1524, 0.3131], ["H", "2i", 0.1127, 0.788, 0.7492], ["H", "2i", 0.1303, 0.9288, 0.1218], ["H", "2i", 0.1352, 0.0049, 0.4293], ["H", "2i", 0.1543, 0.9761, 0.883], ["H", "2i", 0.1694, 0.2489, 0.6221], ["H", "2i", 0.1752, 0.5381, 0.6559], ["H", "2i", 0.19, 0.6915, 0.5546], ["H", "2i", 0.2547, 0.5839, 0.9254], ["H", "2i", 0.2938, 0.9636, 0.5894], ["H", "2i", 0.299, 0.1925, 0.79], ["H", "2i", 0.3414, 0.0213, 0.4302], ["H", "2i", 0.3409, 0.7672, 0.3352], ["H", "2i", 0.3965, 0.4105, 0.7931], ["H", "2i", 0.4048, 0.8113, 0.1819], ["H", "2i", 0.4268, 0.8451, 0.8711], ["H", "2i", 0.4512, 0.1263, 0.2409], ["H", "2i", 0.4625, 0.2783, 0.136], ["Zn", "2i", 0.3347, 0.52, 0.4847], ["C", "2i", 0.0197, 0.7946, 0.0477], ["C", "2i", 0.042, 0.2667, 0.1221], ["C", "2i", 0.0463, 0.8443, 0.7957], ["C", "2i", 0.0579, 0.3189, 0.88], ["C", "2i", 0.1946, 0.4906, 0.9786], ["C", "2i", 0.2523, 0.5442, 0.148], ["C", "2i", 0.2719, 0.6344, 0.6264], ["C", "2i", 0.2859, 0.0448, 0.5098], ["C", "2i", 0.3124, 0.2747, 0.7121], ["C", "2i", 0.3936, 0.7281, 0.2592], ["C", "2i", 0.4035, 0.2377, 0.6163], ["C", "2i", 0.4537, 0.7753, 0.7882], ["O", "2i", 0.4152, 0.3414, 0.5132]], "relaxed_in": "r²SCAN+rVV10", "starting_structure": "a measured one from the Crystallography Open Database"}, "values": {"band_gap_eV": 3.53, "gap_type": "indirect", "valence_top_at": "zone-boundary point k = (0.5, 0, 0)", "conduction_bottom_at": "Γ", "least_direct_gap_eV": 3.58, "least_direct_gap_at": "near k = (0.37, 0.04, −0.27)", "band_gap_with_spin_orbit_eV": 3.53}, "ground_state": {"method": "r²SCAN+rVV10", "program": "dft", "energy_above_hull_meV_per_atom": 121, "band_gap_eV": 2.53, "magnetic_order": "none"}, "notes_on_the_results": {"notes": ["Spin–orbit coupling doesn't change the gap in r²SCAN on this structure, and so is taken not to change HSE06's.", "The remaining notes are on the crystal's structure and ground state.", "Its volume ends 7% smaller than in the measured structure from which it began. The calculation leaves out thermal and zero-point expansion.", "The crystal's relaxation began in space group P1 with 68 atoms in the primitive cell, and ended within 0.03 Å of the higher symmetry of space group P-1."]}, "run_times": {"this_property": ["HSE06 single point with band energies (68 atoms, 3×3×3 k-mesh, bands at 8 k-points): 2.0 min on 32 vCPUs (Intel Xeon).", "r²SCAN single point, 2 runs (68 atoms): 34 s (3×3×3 k-mesh) and 76 s (80 k-points) on 16 vCPUs (Intel Xeon).", "r²SCAN single point with band energies, 3 runs (68 atoms, 3×3×3 k-mesh): from 33 s (bands at 15 k-points) to 1.9 min (bands at 107 k-points) on 16 vCPUs (Intel Xeon), summing to 3.1 min.", "r²SCAN+SOC single point with band energies (68 atoms, 3×3×3 k-mesh, with a search for the band edges over many further k-points): 80 s on 16 vCPUs (Intel Xeon).", "Together these used 2.7 vCPU-hours.", "Of these, the runs added for a study of the band edges with spin–orbit coupling (methods run: r²SCAN, r²SCAN+SOC) used 1.7 vCPU-hours.", "A calculation may also rest on runs that weren't added for it."]}}